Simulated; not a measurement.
{"subject": "A step of wet etching: the Si–O bond of Si(NHSiH₃)(OSiH₃)(OH)–OSiH₃, attacked in water by HF₂⁻, with 3 further water molecules", "context": "The cluster is a free molecule that stands for one site of silicon oxynitride, with no lattice to hold it. The etchant is met in buffered and dilute HF. Clusters and etchants are crossed systematically, so this needn't be a workable etch, and one step's rate isn't a film's etch rate.", "cluster_smiles": "O[Si:1](N[SiH3])(O[SiH3])[O:2][SiH3]", "etchant_smiles": "[F-:3].F", "numbered_atoms": "1 is the centre, 2 leaves it, and 3 or an atom like it attacks. Protons on N, O, S and halogens are free to move, so the names are of the starting forms.", "total_charge": -1, "method": {"search": "A learned potential (OrbMol-v2), with a correction for the solvent that we fitted to DFT, searched at random for the complexes, intermediates and saddles, with protons passing directly or by way of the other molecules. It kept only paths on which the named etchant breaks the named bond, though a water may bind the centre too, and which leave the cluster's other bonds whole. So an attack by another of the molecules, on another bond or on a capping group may be faster. Most of that search ran on a quicker network that we taught to copy the potential, which then refined the lowest. All structures are closed shells, so no path by way of radicals, or of the solid's own electrons and holes, was searched.", "structures_and_vibrations": "B3LYP-D4 in PySCF, in a C-PCM continuum of water with SMD's radii (but at least 2 Å for metals), then converged the lowest candidates, followed each saddle downhill to both its ends by relaxations in short steps, and gave the vibrations, by differences of its forces. Its basis is def2-SVP on H to F, and def2-TZVP on heavier atoms without the main groups' f functions, with diffuse functions on N, chalcogens and halogens. Every structure, vibration and energy here is from DFT or beyond. ", "energies": "Final energies are single points by PySCF, in the def2-TZVPD basis with density fitting, in SMD's continuum of water at 25 °C, with SMD18's radii for Br and I and at least 2 Å for each metal. Elements past Kr have def2's scalar-relativistic core potentials, and there is no other relativity, no spin–orbit coupling and no counterpoise correction. The second continuum is C-PCM, with 1.2 times the van der Waals radii (1.32 Å for H, and at least 2.4 Å for metals) and no surface tensions. The values in a vacuum are on the same structures. There most ions with two or more negative charges don't bind their last electrons, which only the basis holds in. CCSD(T) is a composite estimate of its basis limit in a vacuum, with ωB97M-V's solvation energy added: Hartree–Fock in quadruple zeta, MP2's correlation extrapolated from triple and quadruple zeta (both by PySCF), and Psi4's DLPNO-CCSD(T) less its local MP2 in triple zeta, with its normal cut-offs, but for a tight one on pairs and looser ones on triples. The bases are jun-cc-pV(n+d)Z for H, B to F and Al to Cl, cc-pwCVnZ for the d block, and aug-cc-pwCVnZ less its highest diffuse shell for the heavier p block, with core potentials from Cu on. The d block's outer cores and the heavier p block's d shells are correlated, and other cores are frozen. On 14 small reactions of ours, the local approximation was 0.014 eV (0.6% of their mean size) from canonical CCSD(T) on average, and at most 0.04 eV (3%), and bound every complex a little too weakly.", "charges_and_bond_orders": "Charges, Wiberg's bond orders (both in intrinsic atomic orbitals) and frontier levels are ωB97M-V's in SMD. Atoms are numbered by their lines in that point's own structure, and angles are in degrees.", "free_energies": "A free energy adds to each method's energy the zero-point and thermal terms of a rigid rotor and harmonic oscillator, with Grimme's free-rotor entropy for soft modes, at 1 mol/L. Each state is the lowest arrangement that was found for it, with no symmetry number or entropy of conformers, so values are for one bond. Changes of conformer and of hydrogen bonds, the moves of protons away from an intermediate's centre or within the reactants' and products' complexes, and a metal's uptake of water are all taken to be fast.", "barriers_and_rates": "The barrier is the largest rise in free energy along the path, from the separate reactants, their complex, or any intermediate that is reached before that rise's top. B3LYP-D4, with estimated thermal terms, judges which minima off the path are so reached. But where such a minimum seemed deep enough to raise the barrier, and its way in lay within about 30 kJ/mol of that top, ωB97M-V at 25 °C settles it for all methods. Every method's barrier is along the path that is lowest by ωB97M-V, which needn't be its own lowest. Rates are Eyring's, with no tunnelling or recrossing. The continuum is that of pure water at 25 °C at every temperature, which is a rough stand-in for a hot or concentrated bath, and its own entropy is counted in the energy. Bringing molecules together costs a gas's entropy here, so a barrier from the separate reactants probably grows too fast with temperature, by roughly 15 kJ/mol in 100 K, and these rates give no reliable activation energy."}, "known_errors": "These calculations missed their check against measurements, in every method. On 31 measured rates of molecules in water, ωB97M-V's barriers are 13 kJ/mol (17%) off on average, which is over a hundredfold in rate. It orders 49 of 53 clearly different pairs of molecules' rates rightly, but its differences are about as far off as the measured ones are large. Against 19 etch rates of Si, Ge and their compounds, each taken as one site's barrier, it's 27 kJ/mol (30%) off, and orders only 16 of 21 clear pairs rightly, so it doesn't predict selectivities. Its 22 activation energies are 30 kJ/mol (51%) too low on average. No molecule tested an oxidation, fluoride's attack on Si, or any bond of Si or Ge but Si–O, and nothing tested HfO₂, ZrO₂, a low-k film or any III–V compound but AlN. For Si–O bonds, ωB97M-V's barriers are 13 kJ/mol (19%) too high on average for four methylsiloxanes with H₃O⁺ and OH⁻, but 30 (30%) too low against six etch rates of silica. In our own tests, three new searches in place of the one, with an earlier and less thorough way of following them up, moved 102 barriers by 4 kJ/mol (6%) on average, 13 of them by over 10, and by at most 26. Converging and vibrating the structures again in a triple-zeta basis on every atom moved 21 smaller cases' barriers by 1.2 kJ/mol (1.4%) on average, and by at most 4. The forces leave out the grid's response. Adding it, on a finer grid, moved 34 structures' free energies by 0.3 kJ/mol on average (0.4% of a typical barrier), and by at most 3.", "separate_reactants": {"about": "The zero of every level is the cluster alone at 1 mol/L, and the etchant together with its waters at 1 mol/L, each in the continuum. The etchant's waters are arranged as in a further search, for forms with fewer hydrogen bonds, whose softer vibrations lower the free energy. ", "cluster": {"centre": "Si2", "centre's_charge": 1.91, "centre's_neighbours": [{"atoms": "Si2–O7", "group": "O(Si), which leaves", "length_ang": 1.63, "bond_order": 0.72, "charge": -1.02, "hydrogen_bonds_accepted": 0}, {"atoms": "Si2–O1", "group": "OH", "length_ang": 1.638, "bond_order": 0.76, "charge": -0.9, "hydrogen_bonds_accepted": 0, "angle_from_the_leaving_atom": 103}, {"atoms": "Si2–N3", "group": "NH(Si)", "length_ang": 1.701, "bond_order": 0.78, "charge": -1.21, "hydrogen_bonds_accepted": 0, "angle_from_the_leaving_atom": 114}, {"atoms": "Si2–O5", "group": "O(Si)", "length_ang": 1.63, "bond_order": 0.71, "charge": -1.02, "hydrogen_bonds_accepted": 0, "angle_from_the_leaving_atom": 109}], "highest_filled_eV": -9.947, "lowest_empty_eV": 0.745}, "etchant_with_its_waters": {"molecules": "HF₂⁻ + 3 H₂O", "highest_filled_eV": -11.33, "imaginary_modes_counted_as_real_per_cm": ["52i"]}}, "mechanism": "associative: the centre takes a new group, and the bond breaks afterwards", "lowest_path_found": [{"point": "the reactants' complex", "molecules": "Si₄H₁₁NO₃ + HF₂⁻ + 3 H₂O", "free_energy_at_25_C_kJ_per_mol": {"ωB97M-V": 27.0, "PBE0-D3(BJ)": 20.9, "r²SCAN-D4": 15.4, "LC-ωPBE-D3(BJ)": 30.9, "ωB97M-V in C-PCM": 21.3}, "energy_without_thermal_terms_by_ωB97M-V_kJ_per_mol": -49.5, "centre": "Si2", "centre's_charge": 1.88, "centre's_neighbours": [{"atoms": "Si2–O7", "group": "O(Si), which leaves", "length_ang": 1.63, "bond_order": 0.72, "charge": -1.01, "hydrogen_bonds_accepted": 0}, {"atoms": "Si2–O1", "group": "OH", "length_ang": 1.622, "bond_order": 0.81, "charge": -0.94, "hydrogen_bonds_accepted": 0, "angle_from_the_leaving_atom": 108}, {"atoms": "Si2–N3", "group": "NH(Si)", "length_ang": 1.702, "bond_order": 0.78, "charge": -1.21, "hydrogen_bonds_accepted": 0, "angle_from_the_leaving_atom": 112}, {"atoms": "Si2–O5", "group": "O(Si)", "length_ang": 1.654, "bond_order": 0.67, "charge": -1.01, "hydrogen_bonds_accepted": 1, "angle_from_the_leaving_atom": 105}]}, {"point": "saddle 1", "what": "Between the two ends of its descents, Si2–F9 forms.", "unstable_mode_per_cm": "111i", "that_mode_mostly_changes": ["Si2–F9"], "free_energy_at_25_C_kJ_per_mol": {"ωB97M-V": 51.3, "PBE0-D3(BJ)": 55.4, "r²SCAN-D4": 41.5, "LC-ωPBE-D3(BJ)": 59.8, "ωB97M-V in C-PCM": 53.9}, "energy_without_thermal_terms_by_ωB97M-V_kJ_per_mol": -34.1, "centre": "Si2", "centre's_charge": 1.86, "centre's_neighbours": [{"atoms": "Si2–O7", "group": "O(Si), which leaves", "length_ang": 1.671, "bond_order": 0.64, "charge": -1.02, "hydrogen_bonds_accepted": 0}, {"atoms": "Si2–O1", "group": "OH", "length_ang": 1.65, "bond_order": 0.75, "charge": -0.9, "hydrogen_bonds_accepted": 0, "angle_from_the_leaving_atom": 99}, {"atoms": "Si2–N3", "group": "NH(Si)", "length_ang": 1.726, "bond_order": 0.74, "charge": -1.18, "hydrogen_bonds_accepted": 1, "angle_from_the_leaving_atom": 98}, {"atoms": "Si2–O5", "group": "O(Si)", "length_ang": 1.643, "bond_order": 0.7, "charge": -1.01, "hydrogen_bonds_accepted": 0, "angle_from_the_leaving_atom": 101}, {"atoms": "Si2–F9", "group": "F", "length_ang": 2.286, "bond_order": 0.18, "charge": -0.65, "hydrogen_bonds_accepted": 2, "angle_from_the_leaving_atom": 179}]}, {"point": "intermediate 1", "what": "an adduct", "molecules": "Si₄H₁₁NO₃F⁻ + HF + 3 H₂O", "free_energy_at_25_C_kJ_per_mol": {"ωB97M-V": 40.9, "PBE0-D3(BJ)": 43.5, "r²SCAN-D4": 30.5, "LC-ωPBE-D3(BJ)": 49.2, "ωB97M-V in C-PCM": 36.1}, "energy_without_thermal_terms_by_ωB97M-V_kJ_per_mol": -56.9, "centre": "Si2", "centre's_charge": 1.85, "centre's_neighbours": [{"atoms": "Si2–O7", "group": "O(Si), which leaves", "length_ang": 1.79, "bond_order": 0.49, "charge": -1.01, "hydrogen_bonds_accepted": 1}, {"atoms": "Si2–O1", "group": "OH", "length_ang": 1.689, "bond_order": 0.68, "charge": -0.87, "hydrogen_bonds_accepted": 1, "angle_from_the_leaving_atom": 92}, {"atoms": "Si2–N3", "group": "NH(Si)", "length_ang": 1.752, "bond_order": 0.71, "charge": -1.17, "hydrogen_bonds_accepted": 1, "angle_from_the_leaving_atom": 89}, {"atoms": "Si2–O5", "group": "O(Si)", "length_ang": 1.677, "bond_order": 0.65, "charge": -1.01, "hydrogen_bonds_accepted": 0, "angle_from_the_leaving_atom": 90}, {"atoms": "Si2–F10", "group": "F", "length_ang": 1.736, "bond_order": 0.47, "charge": -0.65, "hydrogen_bonds_accepted": 0, "angle_from_the_leaving_atom": 179}]}, {"point": "saddle 2", "what": "Between the two ends of its descents, H25 moves from F10 to O7.", "unstable_mode_per_cm": "29i", "that_mode_mostly_changes": ["F10–H25", "O7–H25"], "free_energy_at_25_C_kJ_per_mol": {"ωB97M-V": 37.3, "PBE0-D3(BJ)": 43.4, "r²SCAN-D4": 28.0, "LC-ωPBE-D3(BJ)": 46.6, "ωB97M-V in C-PCM": 35.3}, "energy_without_thermal_terms_by_ωB97M-V_kJ_per_mol": -47.3, "note": "By ωB97M-V, with the thermal terms, it lies under a neighbouring minimum, and so is no barrier from that side.", "centre": "Si2", "centre's_charge": 1.85, "centre's_neighbours": [{"atoms": "Si2–O7", "group": "OH(Si), which leaves", "length_ang": 1.872, "bond_order": 0.42, "charge": -0.91, "hydrogen_bonds_accepted": 0}, {"atoms": "Si2–O1", "group": "OH", "length_ang": 1.671, "bond_order": 0.7, "charge": -0.89, "hydrogen_bonds_accepted": 1, "angle_from_the_leaving_atom": 91}, {"atoms": "Si2–N3", "group": "NH(Si)", "length_ang": 1.724, "bond_order": 0.76, "charge": -1.18, "hydrogen_bonds_accepted": 0, "angle_from_the_leaving_atom": 90}, {"atoms": "Si2–O5", "group": "O(Si)", "length_ang": 1.67, "bond_order": 0.65, "charge": -1.01, "hydrogen_bonds_accepted": 0, "angle_from_the_leaving_atom": 86}, {"atoms": "Si2–F9", "group": "F", "length_ang": 1.721, "bond_order": 0.47, "charge": -0.63, "hydrogen_bonds_accepted": 0, "angle_from_the_leaving_atom": 178}], "other_changing_bonds": [{"atoms": "O7–H25", "length_ang": 1.19, "bond_order": 0.43}, {"atoms": "F10–H25", "length_ang": 1.156, "bond_order": 0.39}]}, {"point": "intermediate 2", "what": "an adduct", "molecules": "Si₄H₁₂NO₃F + F⁻ + 3 H₂O", "free_energy_at_25_C_kJ_per_mol": {"ωB97M-V": 38.6, "PBE0-D3(BJ)": 44.6, "r²SCAN-D4": 29.6, "LC-ωPBE-D3(BJ)": 47.4, "ωB97M-V in C-PCM": 37.1}, "energy_without_thermal_terms_by_ωB97M-V_kJ_per_mol": -46.4, "centre": "Si2", "centre's_charge": 1.86, "centre's_neighbours": [{"atoms": "Si2–O7", "group": "OH(Si), which leaves", "length_ang": 1.897, "bond_order": 0.4, "charge": -0.89, "hydrogen_bonds_accepted": 0}, {"atoms": "Si2–O1", "group": "OH", "length_ang": 1.668, "bond_order": 0.71, "charge": -0.89, "hydrogen_bonds_accepted": 1, "angle_from_the_leaving_atom": 91}, {"atoms": "Si2–N3", "group": "NH(Si)", "length_ang": 1.722, "bond_order": 0.77, "charge": -1.19, "hydrogen_bonds_accepted": 0, "angle_from_the_leaving_atom": 90}, {"atoms": "Si2–O5", "group": "O(Si)", "length_ang": 1.667, "bond_order": 0.65, "charge": -1.01, "hydrogen_bonds_accepted": 0, "angle_from_the_leaving_atom": 85}, {"atoms": "Si2–F9", "group": "F", "length_ang": 1.714, "bond_order": 0.48, "charge": -0.63, "hydrogen_bonds_accepted": 0, "angle_from_the_leaving_atom": 178}]}, {"point": "saddle 3", "what": "Between the two ends of its descents, Si2–O7 breaks.", "unstable_mode_per_cm": "97i", "that_mode_mostly_changes": ["Si2–O7"], "free_energy_at_25_C_kJ_per_mol": {"ωB97M-V": 50.6, "PBE0-D3(BJ)": 56.5, "r²SCAN-D4": 45.0, "LC-ωPBE-D3(BJ)": 60.2, "ωB97M-V in C-PCM": 49.2}, "energy_without_thermal_terms_by_ωB97M-V_kJ_per_mol": -41.3, "centre": "Si2", "centre's_charge": 1.89, "centre's_neighbours": [{"atoms": "Si2–O7", "group": "OH(Si), which leaves", "length_ang": 2.267, "bond_order": 0.2, "charge": -0.87, "hydrogen_bonds_accepted": 0}, {"atoms": "Si2–O1", "group": "OH", "length_ang": 1.637, "bond_order": 0.76, "charge": -0.9, "hydrogen_bonds_accepted": 1, "angle_from_the_leaving_atom": 86}, {"atoms": "Si2–N3", "group": "NH(Si)", "length_ang": 1.708, "bond_order": 0.79, "charge": -1.19, "hydrogen_bonds_accepted": 0, "angle_from_the_leaving_atom": 82}, {"atoms": "Si2–O5", "group": "O(Si)", "length_ang": 1.643, "bond_order": 0.68, "charge": -1.01, "hydrogen_bonds_accepted": 0, "angle_from_the_leaving_atom": 80}, {"atoms": "Si2–F9", "group": "F", "length_ang": 1.661, "bond_order": 0.55, "charge": -0.62, "hydrogen_bonds_accepted": 0, "angle_from_the_leaving_atom": 178}]}, {"point": "the products' complex", "molecules": "Si₃H₈NO₂F + SiH₄O + F⁻ + 3 H₂O", "free_energy_at_25_C_kJ_per_mol": {"ωB97M-V": 25.0, "PBE0-D3(BJ)": 21.8, "r²SCAN-D4": 15.7, "LC-ωPBE-D3(BJ)": 32.1, "ωB97M-V in C-PCM": 22.4}, "energy_without_thermal_terms_by_ωB97M-V_kJ_per_mol": -55.0, "centre": "Si2", "centre's_charge": 1.94, "centre's_neighbours": [{"atoms": "Si2–O7", "group": "OH(Si), which leaves", "length_ang": 4.208, "bond_order": 0, "charge": -0.92, "hydrogen_bonds_accepted": 1}, {"atoms": "Si2–O1", "group": "OH", "length_ang": 1.614, "bond_order": 0.82, "charge": -0.95, "hydrogen_bonds_accepted": 0}, {"atoms": "Si2–N3", "group": "NH(Si)", "length_ang": 1.691, "bond_order": 0.81, "charge": -1.22, "hydrogen_bonds_accepted": 0}, {"atoms": "Si2–O5", "group": "O(Si)", "length_ang": 1.622, "bond_order": 0.72, "charge": -1.02, "hydrogen_bonds_accepted": 0}, {"atoms": "Si2–F9", "group": "F", "length_ang": 1.623, "bond_order": 0.6, "charge": -0.6, "hydrogen_bonds_accepted": 0}]}], "barrier": {"at_25_C_kJ_per_mol": {"ωB97M-V": 51.3, "PBE0-D3(BJ)": 56.5, "r²SCAN-D4": 45.0, "LC-ωPBE-D3(BJ)": 60.2, "ωB97M-V in C-PCM": 53.9}, "range_over_the_methods_kJ_per_mol": 15.2, "that_range_as_percent_of_ωB97M-V's_barrier": 30, "by_ωB97M-V_it_runs": "from the separate reactants to saddle 1", "its_parts_by_ωB97M-V_kJ_per_mol": {"energy_in_a_vacuum": -98.9, "the_continuum": 64.8, "zero_point_energy": 16.3, "thermal_enthalpy": -8.8, "minus_T_times_entropy": 77.8}, "the_same_rise_by_the_structures'_B3LYP-D4_kJ_per_mol": 62.5}, "rates": [{"celsius": 25, "barrier_by_ωB97M-V_kJ_per_mol": 51.3, "log10_of_the_rate_per_second_with_1_mol_per_L_of_etchant": {"ωB97M-V": 3.8, "PBE0-D3(BJ)": 2.9, "r²SCAN-D4": 4.9, "LC-ωPBE-D3(BJ)": 2.2, "ωB97M-V in C-PCM": 3.3}, "log10_of_the_dilute_rate_constant_from_the_separate_reactants_by_ωB97M-V_L_per_mol_s": 3.8}, {"celsius": 80, "barrier_by_ωB97M-V_kJ_per_mol": 64.6, "log10_of_the_rate_per_second_with_1_mol_per_L_of_etchant": {"ωB97M-V": 3.3, "PBE0-D3(BJ)": 2.5, "r²SCAN-D4": 4.2, "LC-ωPBE-D3(BJ)": 1.9, "ωB97M-V in C-PCM": 2.9}}], "net_reaction": {"about": "That bond's reaction with the neutral reagent, between separate molecules in the continuum with no explicit water, each at 1 mol/L but for water, which is pure. Against eight measured equilibria, ωB97M-V's net reactions are 28 kJ/mol (109%) too favourable for the four in which HF replaces a borate's OH, and 6 (47%) off on average for the rest. Against the NBS tables (Wagman et al., J. Phys. Chem. Ref. Data 11, Suppl. 2, 1982), ωB97M-V in SMD hydrates a lone HF 14 kJ/mol (43%) too weakly, and a water 4 kJ/mol (16%) too strongly, which by itself makes the side with HF too high.", "smiles": "F + O[Si](N[SiH3])(O[SiH3])O[SiH3] >> O[SiH3] + O[Si](F)(N[SiH3])O[SiH3]", "free_energy_at_25_C_kJ_per_mol": {"ωB97M-V": -29.4, "PBE0-D3(BJ)": -26.6, "r²SCAN-D4": -32.4, "LC-ωPBE-D3(BJ)": -24.4, "CCSD(T)": -28.7, "ωB97M-V in C-PCM": -26.9}, "energy_without_thermal_terms_by_ωB97M-V_kJ_per_mol": -21.2}, "other_saddles_or_held_points": {"about": "These are the structures' own B3LYP-D4 energies, with no thermal terms, above the reactants' complex. None is on the paths above.", "list": [{"between": ["the products' complex", "intermediate 1"], "is_a_saddle": true, "energy_kJ_per_mol": 30.8, "changing_bonds_ang": ["Si–O 2.23", "O–H 1.04", "F–H 1.40"]}]}, "starts_in_the_search": 9824, "doubts": ["Some of these results are doubtful; see the notes after them."], "series": ["Si(OH)–OSiH₃, with OSiH₃ or NHSiH₃ on the centre, in which what changes is the number of NHSiH₃ groups on the centre", "Si(NHSiH₃)(OSiH₃)(OH)–OSiH₃ with each etchant"], "structures_ang": {"the separate cluster": ["O -2.642 -0.299 -0.688", "Si -1.043 -0.126 -0.378", "N -0.275 1.007 -1.388", "Si 0.816 2.270 -0.908", "O -0.769 0.400 1.140", "Si -0.181 0.034 2.635", "O -0.471 -1.644 -0.534", "Si 0.899 -2.505 -0.849", "H -3.190 0.500 -0.712", "H -0.459 0.936 -2.390", "H 0.129 3.364 -0.174", "H 1.883 1.741 -0.023", "H 1.424 2.828 -2.140", "H 0.655 1.166 3.096", "H 0.636 -1.202 2.563", "H -1.313 -0.168 3.570", "H 1.018 -2.733 -2.309", "H 0.794 -3.804 -0.147", "H 2.089 -1.764 -0.366"], "the reactants' complex": ["O 1.893 0.697 -0.815", "Si 0.943 0.487 0.482", "N 0.502 -1.143 0.690", "Si -0.472 -1.814 1.952", "O -0.427 1.406 0.360", "Si -0.965 2.853 0.958", "O 1.723 1.083 1.783", "Si 2.563 0.775 3.162", "F 0.382 -2.788 -1.773", "F -1.889 -2.600 -1.557", "O -1.168 0.817 -3.599", "O 1.162 -0.544 -3.024", "O -2.381 0.046 -1.275", "H 1.634 0.256 -1.681", "H 0.634 -1.746 -0.132", "H -0.327 -0.941 3.144", "H -1.918 -1.887 1.613", "H -0.014 -3.188 2.280", "H -1.167 2.752 2.423", "H -2.252 3.149 0.291", "H 0.016 3.926 0.668", "H 1.808 1.318 4.316", "H 2.750 -0.686 3.332", "H 3.884 1.441 3.076", "H -0.799 -2.708 -1.667", "H -1.684 0.481 -4.347", "H -1.681 0.557 -2.791", "H 0.874 -1.407 -2.642", "H 0.328 -0.092 -3.302", "H -1.749 0.421 -0.633", "H -2.203 -0.922 -1.291"], "saddle 1": ["O -0.001 -1.338 1.024", "Si 0.051 -0.653 -0.477", "N -1.039 0.630 -0.853", "Si -2.114 0.596 -2.222", "O 1.526 -0.642 -1.199", "Si 2.860 0.323 -1.247", "O -0.701 -1.871 -1.339", "Si -0.264 -2.989 -2.455", "F 1.033 1.022 0.729", "F 0.343 1.074 4.517", "O -0.564 1.983 2.504", "O 2.565 0.372 2.844", "O -2.791 0.771 1.471", "H 0.394 -0.792 1.719", "H -0.715 1.557 -0.577", "H -1.446 0.193 -3.487", "H -2.643 1.973 -2.389", "H -3.251 -0.327 -1.990", "H 3.653 0.255 0.001", "H 2.523 1.728 -1.576", "H 3.698 -0.217 -2.348", "H 0.762 -3.914 -1.909", "H 0.278 -2.347 -3.678", "H -1.474 -3.765 -2.815", "H -0.089 1.469 3.649", "H 0.064 1.672 1.786", "H -1.430 1.565 2.264", "H 2.087 0.622 2.019", "H 1.915 0.553 3.547", "H -2.958 -0.111 1.838", "H -2.270 0.608 0.650"], "intermediate 1": ["O 1.731 -0.021 0.080", "Si 0.223 0.144 0.821", "N -1.037 -1.066 0.688", "Si -2.609 -0.759 0.021", "O -0.010 1.523 1.748", "Si 0.223 1.912 3.322", "O -0.465 0.977 -0.607", "Si -0.800 2.571 -0.798", "F 2.309 0.394 -2.787", "F 0.888 -0.699 2.184", "O 0.063 -0.461 -2.835", "O 0.109 -2.798 -1.416", "O 2.692 -2.531 -0.390", "H 2.413 -1.619 -0.125", "H -1.031 -1.757 1.438", "H -3.199 0.541 0.433", "H -3.504 -1.835 0.526", "H -2.632 -0.821 -1.461", "H -0.233 3.314 3.496", "H -0.570 1.043 4.229", "H 1.654 1.833 3.709", "H 0.387 3.432 -0.559", "H -1.216 2.753 -2.215", "H -1.912 3.043 0.064", "H 1.807 0.354 -0.813", "H 1.359 0.001 -2.866", "H -0.281 0.082 -2.076", "H 0.091 -1.381 -2.460", "H -0.323 -2.310 -0.676", "H 2.829 -3.005 0.444", "H 1.046 -2.857 -1.119"], "saddle 2": ["O -0.125 -0.196 1.495", "Si 0.643 -0.450 0.032", "N 0.947 0.834 -1.076", "Si 2.318 1.882 -1.104", "O 1.036 -2.031 -0.336", "Si 2.354 -2.998 -0.183", "O -0.993 -0.793 -0.811", "Si -1.408 -2.254 -1.503", "F 2.165 -0.175 0.790", "F -2.580 0.932 -0.789", "O -1.476 3.272 0.208", "O -2.901 -0.144 1.688", "O 0.124 2.386 2.357", "H -1.106 -0.275 1.524", "H 0.241 1.011 -1.787", "H 2.497 2.661 0.149", "H 2.100 2.851 -2.211", "H 3.598 1.176 -1.372", "H 2.704 -3.216 1.243", "H 3.527 -2.427 -0.889", "H 2.009 -4.302 -0.798", "H -2.778 -2.039 -2.035", "H -0.518 -2.609 -2.629", "H -1.459 -3.349 -0.510", "H -1.792 0.089 -0.833", "H -0.925 2.986 0.970", "H -1.847 2.441 -0.153", "H -2.995 0.348 0.845", "H -3.110 0.502 2.380", "H -0.328 2.461 3.211", "H 0.080 1.425 2.128"], "intermediate 2": ["O -0.102 -0.186 1.518", "Si 0.695 -0.362 0.063", "N 0.922 0.960 -1.017", "Si 2.231 2.085 -1.022", "O 1.147 -1.912 -0.351", "Si 2.496 -2.841 -0.244", "O -0.938 -0.774 -0.811", "Si -1.291 -2.261 -1.495", "F 2.193 -0.035 0.828", "F -2.629 0.866 -0.721", "O -1.648 3.227 0.254", "O -2.866 -0.229 1.721", "O -0.011 2.405 2.411", "H -1.077 -0.320 1.543", "H 0.206 1.114 -1.723", "H 2.365 2.845 0.247", "H 1.957 3.062 -2.110", "H 3.549 1.457 -1.303", "H 2.867 -3.092 1.171", "H 3.641 -2.207 -0.943", "H 2.185 -4.135 -0.898", "H -2.673 -2.110 -2.015", "H -0.390 -2.572 -2.624", "H -1.280 -3.345 -0.491", "H -1.741 0.017 -0.805", "H -1.086 2.967 1.017", "H -1.985 2.378 -0.106", "H -3.287 -1.097 1.630", "H -2.974 0.199 0.841", "H -0.473 2.451 3.261", "H -0.003 1.446 2.175"], "saddle 3": ["O -0.300 0.167 1.832", "Si 1.044 -0.011 0.914", "N 1.522 1.165 -0.229", "Si 1.269 1.325 -1.933", "O 1.512 -1.567 0.670", "Si 2.695 -2.615 1.125", "O -0.366 -0.604 -0.759", "Si -0.371 -2.169 -1.332", "F 2.123 0.402 2.107", "F -2.529 0.565 -0.989", "O -2.176 3.093 -0.481", "O -2.841 -0.567 1.325", "O -1.091 2.885 2.085", "H -1.189 -0.189 1.571", "H 2.213 1.816 0.144", "H 1.607 0.104 -2.704", "H 2.205 2.399 -2.367", "H -0.096 1.758 -2.316", "H 2.626 -2.875 2.584", "H 4.032 -2.066 0.789", "H 2.475 -3.877 0.385", "H -1.426 -2.237 -2.376", "H 0.932 -2.499 -1.944", "H -0.704 -3.146 -0.269", "H -1.247 -0.081 -0.877", "H -2.312 2.132 -0.709", "H -1.507 3.403 -1.109", "H -2.978 -1.515 1.177", "H -2.869 -0.156 0.419", "H -0.788 1.954 2.084", "H -1.466 3.006 1.182"], "the products' complex": ["O -0.332 -0.668 2.359", "Si 1.141 -0.680 1.697", "N 1.415 0.523 0.542", "Si 2.320 0.461 -0.934", "O 1.577 -2.107 1.059", "Si 1.339 -3.701 0.740", "O -1.669 0.094 -1.337", "Si -1.309 -1.363 -2.019", "F 2.125 -0.497 2.975", "F -2.348 0.108 1.077", "O -2.240 2.539 2.022", "O -0.710 2.578 -1.945", "O 0.091 3.218 0.658", "H -1.143 -0.378 1.826", "H 0.955 1.431 0.710", "H 2.754 1.839 -1.272", "H 1.538 -0.063 -2.084", "H 3.508 -0.410 -0.768", "H -0.095 -4.045 0.887", "H 2.141 -4.509 1.690", "H 1.785 -3.977 -0.644", "H -2.508 -2.241 -2.066", "H -0.840 -1.096 -3.398", "H -0.249 -2.074 -1.263", "H -1.957 0.112 -0.363", "H -3.012 3.034 1.711", "H -2.352 1.621 1.657", "H -0.005 2.498 -2.606", "H -1.025 1.655 -1.788", "H -0.157 3.064 -0.281", "H -0.738 3.033 1.158"]}, "notes_on_the_results": {"doubts": ["For saddle 2: the surface is so flat that the vibrations don't confirm it as a saddle."]}, "run_times": ["search by a learned potential (OrbMol-v2) plus a model of solvation (31 atoms): 913 s on 32 vCPUs (AMD EPYC).", "convergence of saddles, with the descents to their ends, by B3LYP-D4 in C-PCM water, in PySCF, 4 runs (31 atoms): 715 to 1,315 s each on 16 vCPUs (AMD EPYC, Intel Xeon).", "relaxation of the lowest candidates by B3LYP-D4 in C-PCM water, in PySCF, 4 runs (31 atoms): 452 to 692 s each on 16 vCPUs (AMD EPYC, Intel Xeon).", "vibrations by B3LYP-D4 in C-PCM water, in PySCF, 7 runs (31 atoms): 644 to 1,109 s each on 32 vCPUs (AMD EPYC, Intel Xeon).", "def2-TZVPD single points in PySCF, in four functionals in SMD water, and in ωB97M-V also in C-PCM and a vacuum, 9 runs (31 atoms): 667 to 1,061 s each on 8 vCPUs (AMD EPYC, Intel Xeon).", "search by a learned potential (OrbMol-v2) plus a model of solvation, 3 runs (12 to 19 atoms): 118 to 333 s each on 16 vCPUs (AMD EPYC, Intel Xeon).", "relaxation of the lowest candidates by B3LYP-D4 in C-PCM water, in PySCF (19 atoms): 233 s on 8 vCPUs (Intel Xeon).", "vibrations by B3LYP-D4 in C-PCM water, in PySCF, 2 runs (15 to 19 atoms): 201 to 247 s each on 16 vCPUs (AMD EPYC).", "relaxation of the lowest candidates by B3LYP-D4 in C-PCM water, in PySCF, 4 runs (2 to 15 atoms): 12 to 194 s each on 4 vCPUs (AMD EPYC).", "vibrations by B3LYP-D4 in C-PCM water, in PySCF, 3 runs (2 to 12 atoms): 7 to 189 s each on 4 vCPUs (AMD EPYC).", "search by a learned potential (OrbMol-v2) plus a model of solvation, 2 runs (2 to 6 atoms): 11 to 18 s each on 4 vCPUs (AMD EPYC).", "def2-TZVPD single points in PySCF, in four functionals in SMD water, and in ωB97M-V also in C-PCM and a vacuum, 5 runs (2 to 19 atoms): 11 to 361 s each on 4 vCPUs (AMD EPYC, Intel Xeon)."]}